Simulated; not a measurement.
{"formula": "LiNbO3", "space_group": "R3c", "property": "effective masses", "method": {"name": "r²SCAN without spin–orbit coupling or phonons, as the bare bands' conductivity masses, averaged over each edge's carriers at 300 K", "program": "The DFT code and BoltzTraP2 26.3.1"}, "notes": ["A carrier's mass is the harmonic mean over directions.", "The distance to the next band is the least at one k-point, among the states within 0.1 eV of the edge.", "Coordinates of k are in the reciprocal axes of the conventional cell.", "The remaining notes are on the crystal's structure and ground state.", "In a wide-gap oxide of Ti, V, Nb, Ta, Mo or W, the gap in r²SCAN is typically 0 to 15% below the measured edge of absorption, by our tests."], "caution": "Some of these results are doubtful; see the notes after them.", "values": {"electron_mass_mₑ": 1.6, "electron_masses_by_direction_mₑ": {"in the ab plane": 1.9, "along c": 1.2}, "electron_density_of_states_mass_mₑ": 7.9, "effective_density_of_conduction_states_at_300_K_per_cm3": 5.6e+20, "conduction_bottom_at": "near k = (0.23, 0.38, 1)", "distance_to_the_next_conduction_band_eV": 0.0, "hole_mass_mₑ": 3.7, "hole_masses_by_direction_mₑ": {"in the ab plane": 3.2, "along c": 5.3}, "hole_density_of_states_mass_mₑ": 8.8, "effective_density_of_valence_states_at_300_K_per_cm3": 6.5e+20, "valence_top_at": "near k = (0, 0, 0.43)", "distance_to_the_next_valence_band_eV": 0.0}, "structure": {"cell": {"a": 5.138, "c": 13.885}, "sites": [["Li", "6a", 0, 0, 0], ["Nb", "6a", 0, 0, 0.218], ["O", "18b", 0.0448, 0.3436, 0.281]], "relaxed_in": "r²SCAN", "starting_structure": "a measured one from the Crystallography Open Database"}, "ground_state": {"method": "r²SCAN", "program": "dft", "energy_above_hull_meV_per_atom": 0, "magnetic_order": "none"}, "notes_on_the_results": {"notes": ["Two bands meet at the valence top."], "on_the_method": {"known_error": "We have no test on bands as narrow as its holes', whose masses depend strongly on the functional, and whose real carriers often hop as small polarons, while in our tests the electrons' masses of 12 semiconductors were 8% off HSE06's."}}, "run_times": {"this_property": ["r²SCAN single point with band energies, 3 runs (10 atoms, 108 k-points): from 4 s (bands at 1 k-point) to 22 s (bands at 55 k-points) on 4 vCPUs (Intel Xeon), summing to 44 s.", "r²SCAN single point with band energies, 4 runs (10 atoms, 108 k-points): from 10 s (bands at 290 k-points) to 20 s (bands at 263 k-points) on 16 vCPUs, summing to 56 s.", "BoltzTraP2, band interpolation and Boltzmann transport (10 atoms, 9 bands, 686 irreducible k-points): 52 s on 4 vCPUs (AMD EPYC).", "Together these used 21 vCPU-minutes."]}}